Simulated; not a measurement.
{"formula": "AlTaVO6", "space_group": "P4_2nm", "property": "orbital make-up of the electronic states", "method": {"name": "r²SCAN+U (U = 1 eV on V), with Löwdin's projections of the states", "program": "our DFT code", "known_error": "In our tests on eleven compounds of Cr to Ni, VASP's U, which acts on other orbitals than our DFT code's, gave the d states 1 to 9 points more of the valence edge, in one made the lowest empty state another band's, and moved the d states' centre up by up to 0.4 eV and the anion's p down by up to 0.6 in the five where those were compared, while another choice of orbitals often changes a share by 10 to 60% of itself."}, "notes": ["Our DFT code projects the states on free atoms' orbitals, made orthogonal by Löwdin's method, and our own script averages over energy, so counts and shares are approximate.", "A shell's centre is the mean energy of the middle 80% of its filled states, over all its element's atoms, and its marks are the means around their 10% and 90% points. Its count includes its share of the bonds, so a formally empty shell has one too.", "What a shell has below the lowest energy that is counted, as in the 2s bands of N, O and F, is left out, so its count can be short.", "Energies are from the valence-band top, and states are counted down to −12 eV. A shell may have gaps between its marks, so its centre is a mean and needn't be a level. Weight in a distant band can pull a mark far out, and the centre too.", "The U lowers the filled states of the shell that it acts on and raises the empty ones, so these figures depend on its size.", "The shares of the highest filled and the lowest empty state are means over any states that are degenerate with them. Those within 0.3 eV can differ, since a flatter band nearby can outweigh that state.", "The rest of the states lies in shells that aren't named, such as most elements' outer s, or in no orbital, as between the atoms. Most metals' empty p shells aren't projected on, so their neighbours' counts and shares take in part of that weight.", "These states are calculated without spin–orbit coupling, which would split Ta 5d.", "The remaining notes are on the crystal's structure and ground state.", "r²SCAN+U can choose the wrong magnetic order, or give one to a crystal that really has none.", "A U can give moments to a compound with one d electron that really has none, as it does the metal SrVO₃, and VO₂, whose ions really pair."], "caution": "The crystal's structure or ground state is in some doubt; see the notes after the results.", "structure": {"cell": {"a": 4.528, "c": 8.878}, "sites": [["Al", "2a", 0, 0, 0], ["Ta", "2a", 0, 0, 0.3383], ["V", "2a", 0, 0, 0.67], ["O", "4c", 0.1907, 0.1907, 0.8363], ["O", "4c", 0.2019, 0.2019, 0.1619], ["O", "4c", 0.2039, 0.2039, 0.4996]], "relaxed_in": "r²SCAN+U (U = 1 eV on V)", "starting_structure": "a calculated one from the Alexandria database"}, "values": {"filled_shells": {"Al 3p": {"electrons_per_atom": 0.6, "centre_eV": -4.94, "lower_mark_eV": -6.3, "upper_mark_eV": -2.6}, "Ta 5d": {"electrons_per_atom": 2.3, "centre_eV": -4.7, "lower_mark_eV": -6.5, "upper_mark_eV": -2.3}, "V 3d": {"electrons_per_atom": 2.9, "centre_eV": -3.11, "lower_mark_eV": -5.9, "upper_mark_eV": -0.1}, "O 2p": {"electrons_per_atom": 5.0, "centre_eV": -3.39, "lower_mark_eV": -5.9, "upper_mark_eV": -1.4}}, "shares_within_0.3_eV_of_the_valence_band_top_percent": {"V 3d": 72, "O 2p": 23, "Ta 5d": 1, "Al 3p": 1, "the rest": 3}, "shares_within_0.3_eV_of_the_conduction_band_bottom_percent": {"V 3d": 76, "O 2p": 16, "Ta 5d": 5, "Al 3p": 1, "the rest": 2}, "shares_of_the_highest_filled_state_percent": {"V 3d": 70, "O 2p": 26, "Al 3p": 1, "Ta 5d": 1, "the rest": 2}, "shares_of_the_lowest_empty_state_percent": {"V 3d": 78, "O 2p": 15, "Ta 5d": 4, "Al 3p": 1, "the rest": 1}}, "ground_state": {"method": "r²SCAN+U", "program": "our DFT code", "energy_above_hull_meV_per_atom": 24, "magnetic_order": "antiferromagnetic"}, "notes_on_the_results": {"notes": ["The remaining notes are on the crystal's structure and ground state.", "The electrons with a U may settle in several states, and this is the lowest that a search found in this cell."]}, "run_times": {"this_property": ["Our DFT code, r²SCAN+U single point with density of states (18 atoms, 108 k-points, 1,008-point k-mesh for the density of states, spin-polarised): 85 s on 16 vCPUs (AMD EPYC)."]}}